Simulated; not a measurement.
{"formula": "RbNa3Ga4Se6", "space_group": "C2/m", "property": "refractive index and optical absorption", "method": {"name": "r²SCAN+rVV10 by independent particles, moved to HSE06's gap, without excitons, local fields, phonons or spin–orbit coupling", "program": "dft", "known_error": "In our tests on 54 crystals with direct gaps over 1.2 eV, it missed the refractive index measured below the gap by 3% on average, while Abbe numbers were about a quarter too high, and absorption near the edge was often only half the measured."}, "notes": ["The onsets share the error of HSE06's gap. In our tests on 150 semiconductors to which it gave 1 to 4 eV, HSE06 missed the measured gap by 0.3 eV on average, and was up to about 1 eV too narrow in ionic ones.", "Coordinates of k are in the reciprocal axes of the conventional cell.", "The remaining notes are on the crystal's structure and ground state.", "The gap in r²SCAN+rVV10 is typically 20 to 30% too narrow, by our tests."], "structure": {"cell": {"a": 6.809, "b": 12.159, "c": 8.897, "beta": 105.1}, "sites": [["Rb", "2a", 0, 0, 0], ["Na", "2d", 0, 0.5, 0.5], ["Na", "4g", 0, 0.3358, 0], ["Ga", "8j", 0.0522, 0.1636, 0.6398], ["Se", "4i", 0.2623, 0, 0.7419], ["Se", "8j", 0.2417, 0.1782, 0.2449]], "relaxed_in": "r²SCAN+rVV10", "starting_structure": "a calculated one, made by putting other elements into a structure from the Materials Project or the Crystallography Open Database and relaxing it with the learned potential PET-OMat"}, "values": {"refractive_index_at_long_wavelengths": 2.41, "electronic_permittivity": 5.82, "refractive_index_at_589_nm": 2.65, "refractive_index_at_589_nm_by_polarisation": {"along b": 2.6, "along a": 2.65, "perpendicular to the ab plane": 2.7}, "birefringence_at_long_wavelengths": 0.086, "birefringence_at_589_nm": 0.103, "abbe_number": null, "onset_of_direct_absorption_at_1_per_μm_eV": 2.25, "onset_above_band_gap_eV": 0.15, "onset_of_direct_absorption_at_10_per_μm_eV": 3.12, "direct_absorption_at_589_nm_per_μm": 0, "efficiency_of_an_ideal_solar_cell_0.5_μm_thick_by_direct_absorption_percent": 15.8}, "ground_state": {"method": "r²SCAN+rVV10", "program": "dft", "energy_above_hull_meV_per_atom": 28, "magnetic_order": "none"}, "notes_on_the_results": {"notes": ["Every transition is moved up by 0.40 eV, which makes the least direct gap 2.11 eV, as in HSE06. That is also its band gap, to within 0.02 eV.", "The transition across r²SCAN+rVV10's least direct gap, at the zone-boundary point k = (0, 0, 0.5), is allowed: its Kane energy 2|p|²/m is 1.94 eV, as a mean over polarisations.", "Some polarisation reaches 1 per μm at 2.13 eV, and at 2.99 eV all of them do, a spread of 0.86 eV. The first polarisation lies nearly perpendicular to the ab plane and the last along b, 90° apart.", "Up to 9 eV, the mean ε₂, smoothed by 0.1 eV, has peaks of 7.1 at 4.4 eV and 9.8 at 6.1 eV.", "The mean index rises by 0.1775 from 656 to 486 nm, for an Abbe number of 9.3, which doesn't count, since the crystal absorbs at or near those wavelengths.", "Sunlight (AM1.5G) offers 12.6 mA/cm² above the band gap of 2.09 eV, of which a film 500 nm thick on a mirror, with no reflection at its front, absorbs 9.6. With only the radiative loss of a perfect absorber with that gap, a film's efficiency would be 15.8%."]}, "run_times": {"this_property": ["HSE06 single point with band energies (14 atoms, 30 k-points, bands at 6 k-points): 37 s on 16 vCPUs (Intel Xeon).", "r²SCAN+rVV10 single point with independent-particle optics (14 atoms, 48 k-points, 157 bands, k·p interpolation between the k-points): 2.1 min on 4 vCPUs (Intel Xeon).", "r²SCAN+rVV10 single point with independent-particle optics (14 atoms, 48 k-points, 1 k-point for the optics, 25 empty bands): 47 s on 4 vCPUs (Intel Xeon).", "Together these used 21 vCPU-minutes."]}}